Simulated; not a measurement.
{"formula": "K3TaF8", "space_group": "P6_3mc", "property": "effective masses", "method": {"name": "r²SCAN without spin–orbit coupling or phonons, as the bare bands' conductivity masses, averaged over each edge's carriers at 300 K", "program": "The DFT code and BoltzTraP2 26.3.1"}, "notes": ["A carrier's mass is the harmonic mean over directions.", "The distance to the next band is the least at one k-point, among the states within 0.1 eV of the edge.", "A density-of-states mass gives the effective density of states at 300 K, and can lie under the conductivity mass where a band isn't parabolic.", "Spin–orbit coupling on its heavy atoms can change the masses markedly.", "Values are capped at 50 mₑ. A heavier mass is only rough, and the interpolation's noise can make it far too light.", "Coordinates of k are in the reciprocal axes of the conventional cell.", "The remaining notes are on the crystal's structure and ground state.", "The gap of a halide in r²SCAN is typically 25 to 35% too narrow, by our tests."], "caution": "Some of these results are doubtful; see the notes after them.", "values": {"electron_mass_mₑ": "over 50", "electron_masses_by_direction_mₑ": {"in the ab plane": "over 50", "along c": "over 50"}, "electron_density_of_states_mass_mₑ": 43, "effective_density_of_conduction_states_at_300_K_per_cm3": 7e+21, "conduction_bottom_at": "Γ", "distance_to_the_next_conduction_band_eV": 0.0, "hole_mass_mₑ": 4.9, "hole_masses_by_direction_mₑ": {"in the ab plane": "over 50", "along c": 1.6}, "hole_density_of_states_mass_mₑ": 11, "effective_density_of_valence_states_at_300_K_per_cm3": 9.5e+20, "valence_top_at": "Γ", "distance_to_the_next_valence_band_eV": 0.42}, "structure": {"cell": {"a": 8.227, "c": 6.242}, "sites": [["K", "6c", 0.1542, 0.8458, 0], ["Ta", "2b", "1/3", "2/3", 0.4953], ["F", "2a", 0, 0, 0.258], ["F", "2b", "1/3", "2/3", 0.8099], ["F", "6c", 0.2008, 0.7992, 0.5733], ["F", "6c", 0.438, 0.562, 0.2889]], "relaxed_in": "r²SCAN", "starting_structure": "a measured one from the Crystallography Open Database"}, "ground_state": {"method": "r²SCAN", "program": "dft", "energy_above_hull_meV_per_atom": 0, "magnetic_order": "none"}, "notes_on_the_results": {"notes": ["Electrons, whose edge lies at Γ: 94 mₑ in the ab plane and 55 along c, with a harmonic mean of 76. Their density-of-states mass, with all bands and valleys, is 42.7 mₑ. Two bands meet at the edge.", "Holes, whose edge lies at Γ: 36000 mₑ in the ab plane and 1.64 along c, with a harmonic mean of 4.91. Their density-of-states mass, with all bands and valleys, is 11.3 mₑ. At the edge's own wavevector, the next band lies 0.52 eV lower. Among the states within 0.1 eV of the edge, that vertical distance falls to about 0.42 eV.", "With spin–orbit coupling the conduction bottom is at a point near k = (0, 0, 0.25), so the electrons' masses may differ from these.", "A check of the slopes at some points suggests that the interpolation makes the electrons about 8% too heavy."], "on_the_method": {"known_error": "We have no test on bands as narrow as its electrons' and holes', whose masses depend strongly on the functional, and whose real carriers often hop as small polarons."}}, "run_times": {"this_property": ["r²SCAN single point with band energies, 2 runs (24 atoms, 36 k-points): 16 s (bands at 1 k-point) and 29 s (bands at 20 k-points) on 4 vCPUs (AMD EPYC).", "r²SCAN single point with band energies, 3 runs (24 atoms, 36 k-points): from 27 s (bands at 119 k-points) to 54 s (bands at 320 k-points) on 16 vCPUs (AMD EPYC), summing to 2.2 min.", "BoltzTraP2, band interpolation and Boltzmann transport (24 atoms, 6 bands, 103 irreducible k-points): 4 s on 4 vCPUs (Intel Xeon).", "Together these used 39 vCPU-minutes."]}}